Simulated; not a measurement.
{"formula": "Cd3SiO5", "space_group": "P4/nmm", "property": "point defect", "of": {"defect": "Cr on Cd's site", "site": ["Cd", "2c", 0.25, 0.25, 0.4647]}, "method": {"name": "HSE06 supercell at one k-point, with the atoms held where r²SCAN left them after a search in PBEsol, and corrected for its size", "program": "VASP 6.6.1, with our DFT code for the band gap and the permittivities, and pydefect 0.10.1 for the correction", "known_error": "Twelve levels of V to Ni in five semiconductors, none an oxide or halide, lay 0.2 eV too near the valence band on average and up to 0.75."}, "notes": ["VASP then ran HSE06 on five of the defect's structures and on the perfect cell, with the atoms held. Those are the states that were stable in r²SCAN or might become so, with any other spin that lay lowest in PBEsol but that neither of the two could hold, and the hybrid hasn't tested any other charge. The valence-band top is the perfect cell's highest level, moved by r²SCAN's step from its k-point to the true top, and the gap of 2.5 eV is HSE06's by our DFT code.", "Only the nearest neighbours are listed, so longer bonds may be left out.", "The remaining notes are on the crystal's structure and ground state.", "The gap of an oxide of Zn, Cd, In or tetravalent Sn in r²SCAN is often half the real one."], "caution": "Some of these results are doubtful; see the notes after them.", "values": {"host_band_gap_eV": 2.52, "stable_charges": [3, 2, 1, 0], "further_charges_may_be_stable": true, "transition_levels": [{"charges": "+3/+2", "above_valence_band_eV": 0.15, "below_conduction_band_eV": 2.36}, {"charges": "+2/+1", "above_valence_band_eV": 1.1, "below_conduction_band_eV": 1.41}, {"charges": "+1/0", "above_valence_band_eV": null, "below_conduction_band_eV": null}]}, "structure": {"origin_choice": 2, "cell": {"a": 6.827, "c": 4.997}, "sites": [["Cd", "2c", 0.25, 0.25, 0.4647], ["Cd", "4d", 0, 0, 0], ["Si", "2b", 0.75, 0.25, 0.5], ["O", "2c", 0.25, 0.25, 0.8938], ["O", "8i", 0.25, 0.5607, 0.3008]], "relaxed_in": "r²SCAN", "starting_structure": "a calculated one from the Materials Project"}, "ground_state": {"method": "r²SCAN", "program": "our DFT code", "energy_above_hull_meV_per_atom": 1, "magnetic_order": "none"}, "notes_on_the_results": {"notes": ["Charges from +4 to 0 were calculated, in a supercell of 72 atoms whose images lie 10.0 Å apart. There, at one mean-value k-point, away from Γ, VASP relaxed 33 defect structures with PBEsol, and then, with r²SCAN, the best at each charge that the defect held. A relaxation stops, often at its first step in the second functional, once it is predicted to gain under 4 meV more in the first or 8 meV in the second, and that gain is counted. One that runs out of steps may have up to 50 meV left. The size correction (after Kumagai and Oba) uses a static permittivity of 9.4 to 19.2 by axis. Of two sites it is on the one that is lowest at a charge of +4, by 0.33 eV in PBEsol. Its other charges were started only there, and on another site its levels may differ.", "As the Fermi level rises through the gap, the defect's charge goes from +3 to +2, then +1, then 0. (+3/+2) lies 0.15 eV above the valence-band top and 2.36 eV below the conduction-band bottom. (+2/+1) lies 1.10 eV above the valence-band top and 1.41 eV below the conduction-band bottom. (+1/0) isn't settled: at a charge of 0, a further electron may well be held like the one before it, but this method can't show by how much. It isn't known whether the defect can turn negative.", "Counting from the valence-band top, the study from r²SCAN's energies, in the same gap, has (+3/+2) at 0.61 eV; (+2/+1) at 1.39 eV; (+1/0) not settled.", "At a charge of +3, with one unpaired electron and 75% of the atoms' spin on one Cr, it has 5 O at 1.60 to 1.98 Å, where Cd had 5 O at 2.14 to 2.27 Å, and lies 0.5 Å off the site, and one O atom has moved 1.1 Å towards the defect's site. At a charge of +2, with two unpaired electrons and 89% of the atoms' spin on one Cr, it has 5 O at 1.69 to 2.00 Å, where Cd had 5 O at 2.14 to 2.27 Å, and lies 0.3 Å off the site, and one O atom has moved 0.8 Å towards the defect's site. At a charge of +1, with three unpaired electrons and 97% of the atoms' spin on one Cr, it has 6 O at 1.95 to 2.25 Å, where Cd had 5 O at 2.14 to 2.27 Å, and lies 0.3 Å off the site.", "In HSE06 some of the charge is in a band at a charge of +4 and 0, so those are left out.", "At a charge of +3, HSE06 leaves a force of 0.8 eV/Å, net of any in the perfect cell, on an atom, so that state might gain up to some tenths of an eV by relaxing.", "At a charge of +2 and 0 at least one starting structure didn't settle, or rearranged the whole cell, and is left out. Where Cr has a partly filled d or f shell, its levels are less sure, since its structures and spins come from semilocal functionals, and a hybrid too can misplace such a shell. That near the valence-band top, and at so high a charge, (+3/+2) may not lie in the gap at all, given the error of the correction for the cell's size.", "These further numbers aren't settled. A state at a charge of 0 isn't counted, since some of the charge is in a band. If it is counted, then by HSE06's own states, at +4, +3, +2, +1 and 0, (+1/0) lies 0.47 eV inside the conduction band. The energy of so spread an electron depends on the cell. At its one k-point, the perfect crystal's lowest empty level lies 0.76 eV above the conduction-band bottom, and the electron gains up to 0.14 eV by exchange with itself.", "HSE06 often makes so wide a gap too narrow, by a few tenths of an eV or, in the widest, by over 2 eV, so levels may lie further from one edge or both than is given, and one just inside the true gap may be missed."]}, "run_times": {"this_property": ["Our DFT code, r²SCAN single point (18 atoms, 48 k-points): 8 s on 4 vCPUs (Intel Xeon 6975P-C).", "Our DFT code, HSE06 single point with band energies (18 atoms, 54 k-points, bands at 1 k-point): 34 s on 16 vCPUs (AMD EPYC).", "Our DFT code, r²SCAN single point with band energies (18 atoms, 108 k-points, bands at 4 k-points): 18 s on 4 vCPUs (AMD EPYC).", "Our DFT code, r²SCAN DFPT Γ-point phonons, permittivity and Born charges with their ground state (18 atoms, 72 k-points, further k-points of its own for the field's response): 83 s on 16 vCPUs (AMD EPYC).", "pydefect, finite-size charge corrections, 31 runs: 2 to 3 s each on 4 vCPUs, summing to 69 s.", "Its runs, timed or not, include those on the perfect crystal, and the semilocal search for the defect's structures."]}}